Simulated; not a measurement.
{"formula": "CsNa2Au3Sb2", "space_group": "R-3m", "property": "relaxed structure and formation energy", "method": {"name": "r²SCAN+rVV10", "program": "dft"}, "notes": ["A learned potential took the relaxation's first steps, and DFT finished it. No distortion of lower symmetry was looked for, except any that an order of spins or orbitals brings, so the crystal may be unstable against one.", "The values with spin–orbit coupling rest on a further run, with no atom moved. All the others leave it out.", "The hull is built from a list of measured and predicted phases of these elements, in the same method. Most of those were relaxed by a learned potential and then loosely by DFT, which in a few left the potential's cell as it was.", "In our tests the cohesive energies of 22 transition metals missed by 0.4 eV per atom on average, and a compound carries its elements' errors in proportion.", "The formation energy is relative to bcc Cs, bcc Na, fcc Au and rhombohedral Sb.", "Our list of phases has no other structure of this formula, so none was compared.", "Its two gaps alone don't show whether spin–orbit coupling has inverted the bands.", "Without spin–orbit coupling, a narrow gap in r²SCAN+rVV10 of a compound of Sb, Te, Hg or Tl can be too wide as well as too narrow.", "With spin–orbit coupling a gap in r²SCAN+rVV10 is usually too narrow, unless the bands are inverted, so it needn't be nearer the real one than the gap without."], "caution": "Some of these results are doubtful; see the notes after them.", "values": {"formation_energy_eV_per_atom": -0.447, "energy_above_hull_meV_per_atom": 16, "cohesive_energy_eV_per_atom": 2.96, "band_gap_eV": 0.38, "gap_is_direct": false, "least_direct_gap_eV": 0.39, "density_g_per_cm3": 7.57, "volume_Å3_per_atom": 27.78, "magnetic_order": "none", "formation_energy_with_spin_orbit_eV_per_atom": -0.441, "band_gap_with_spin_orbit_eV": 0.06, "least_direct_gap_with_spin_orbit_eV": 0.06, "dimensions_of_bonding": 3, "is_polar": false, "nearest_neighbours_Å": {"Au–Sb": 2.69, "Na–Na": 3.29, "Cs–Sb": 3.77}, "neighbours": {"Cs": "6 Sb at 3.77 Å, 6 Na at 3.97 Å and 6 Au at 4.02 Å", "Na": "1 Na at 3.29 Å, 6 Au at 3.40 Å, 4 Sb (3 at 3.46 and 1 at 3.55 Å) and 3 Cs at 3.97 Å", "Au": "2 Sb at 2.69 Å (180° apart), 4 Au at 2.97 Å, 4 Na at 3.40 Å and 2 Cs at 4.02 Å", "Sb": "3 Au at 2.69 Å, 4 Na (3 at 3.46 and 1 at 3.55 Å) and 3 Cs at 3.77 Å"}, "lowest_mixture_of_other_formulas": [{"formula": "Cs2Au3Sb2", "space_group": "C2/m", "share_of_atoms": 0.438, "formation_energy_eV_per_atom": -0.466, "structure_is_from": "Alexandria"}, {"formula": "Na2AuSb", "space_group": "Cmcm", "share_of_atoms": 0.375, "formation_energy_eV_per_atom": -0.508, "structure_is_from": "the Materials Project"}, {"formula": "NaAu2", "space_group": "Fd-3m", "share_of_atoms": 0.094, "formation_energy_eV_per_atom": -0.334, "structure_is_from": "the Materials Project"}, {"formula": "NaAuSb", "space_group": "Pmmn", "share_of_atoms": 0.094, "formation_energy_eV_per_atom": -0.4, "structure_is_from": "Alexandria"}], "energy_above_that_mixture_meV_per_atom": 16}, "structure": {"cell": {"a": 5.943, "c": 21.795}, "sites": [["Cs", "3a", 0, 0, 0], ["Na", "6c", 0, 0, 0.4246], ["Au", "9d", 0.5, 0, 0.5], ["Sb", "6c", 0, 0, 0.2616]], "relaxed_in": "r²SCAN+rVV10", "before_relaxation": {"source": "a calculated one, made by putting other elements into a structure from the Materials Project or the Crystallography Open Database and relaxing it with the learned potential PET-OMat", "space_group": "R-3m", "cell": {"a": 6.116, "c": 21.657}, "sites": [["Cs", "3a", 0, 0, 0], ["Na", "6c", 0, 0, 0.4249], ["Au", "9d", 0.5, 0, 0.5], ["Sb", "6c", 0, 0, 0.2615]]}}, "notes_on_the_results": {"notes": ["With a gap as narrow as this crystal's, r²SCAN+rVV10 can put the wrong valley lowest, as it does in Ge.", "No moments survive from a start with parallel spins.", "The band gap is indirect, from the zone-boundary point k = (0, 0, 1.5) to the zone-boundary point k = (0, 0.5, 1). The least direct gap lies at the zone-boundary point k = (0, 0, 1.5). Here k is in the reciprocal axes of the conventional cell."], "on_the_method": {"known_error": "On compounds with a large volume per atom in our tests, it missed measured formation enthalpies by 0.06 eV per atom and volumes by 1.7% on average. Its competing phases and elements may have used any of our builds. Put on one zero, their energies agreed within 0.13 meV per atom in nine of ten, but about one magnetic run in fifty ended in another state."}}, "run_times": {"relaxation_and_ground_state": ["r²SCAN+rVV10 single point, 4 runs (8 atoms): from 11 s (200 k-points) to 15 s (50 k-points, spin-polarised) on 4 vCPUs (Intel Xeon), summing to 50 s.", "r²SCAN+rVV10 relaxation (8 atoms, 108 k-points, 7 steps): 18 s on 4 vCPUs (Intel Xeon 6975P-C).", "r²SCAN+rVV10 single point with band energies, 3 runs (8 atoms, 128 k-points): from 5 s (bands at 3 k-points) to 22 s (bands at 90 k-points) on 4 vCPUs (Intel Xeon 6975P-C), summing to 46 s.", "r²SCAN+rVV10+SOC single point with band energies (8 atoms, 108 k-points, bands at 7 k-points): 32 s on 4 vCPUs (Intel Xeon Platinum 8488C).", "r²SCAN+rVV10+SOC single point with band energies (8 atoms, 108 k-points, with a search for the band edges over many further k-points): 3 s on one H100 GPU.", "Together these used 9.7 vCPU-minutes and 3 s of an H100."]}}